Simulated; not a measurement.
{"formula": "Sr3Al3TaSi2O14", "space_group": "P321", "property": "elastic stiffness", "method": {"name": "r²SCAN, from the stresses under strains of about 1% with the atoms relaxed, at 0 K", "program": "dft", "known_error": "In our tests of r²SCAN on semiconductors and insulators without moments, the bulk modulus was typically 6% from the measured one (167 crystals), and the shear modulus 4%, mostly too high (57)."}, "notes": ["The constants are the independent ones, in Voigt's notation, with x along a and y in the plane of a and b.", "The first three moduli are a polycrystal's, as Hill's means of Reuss's and Voigt's bounds, and they give the sound speeds and the Debye temperature. The hydrostatic bulk modulus is a single crystal's, in the limit of zero pressure. The minimum conductivity is Cahill's estimate of what vibrations alone would carry in the same solid fully disordered, at high temperature, and isn't the crystal's.", "An elastically stable crystal can still have unstable vibrations.", "The values leave out spin–orbit coupling.", "The remaining notes are on the crystal's structure and ground state.", "In a wide-gap oxide of Ti, V, Nb, Ta, Mo or W, the gap in r²SCAN is typically 0 to 15% below the measured edge of absorption, by our tests."], "structure": {"cell": {"a": 8.234, "c": 5.006}, "sites": [["Sr", "3e", 0.4262, 0, 0], ["Al", "3f", 0.7419, 0, 0.5], ["Ta", "1a", 0, 0, 0], ["Si", "2d", "1/3", "2/3", 0.4712], ["O", "2d", "1/3", "2/3", 0.7902], ["O", "6g", 0.1032, 0.223, 0.7638], ["O", "6g", 0.1651, 0.6938, 0.3415]], "relaxed_in": "r²SCAN", "starting_structure": "a calculated one from the Materials Cloud three-dimensional crystals database, as copied in the data set Massive Atomic Diversity"}, "values": {"bulk_modulus_GPa": 109, "shear_modulus_GPa": 57.2, "young_modulus_GPa": 146, "poisson_ratio": 0.28, "elastically_stable": true, "elastic_constants_GPa": {"C11": 167, "C12": 66.2, "C13": 77.0, "C33": 210, "C44": 64.9, "C14": -4.2}, "density_g_per_cm3": 4.55, "hydrostatic_bulk_modulus_GPa": 108, "bulk_modulus_bounds_GPa": [108, 109], "shear_modulus_bounds_GPa": [56.6, 57.7], "universal_anisotropy_index": 0.12, "bulk_over_shear_modulus": 1.9, "young_moduli_along_x_y_z_GPa": [128, 128, 159], "linear_compressibilities_along_x_y_z_per_TPa": [3.58, 3.58, 2.14], "longitudinal_sound_speed_km_per_s": 6.37, "transverse_sound_speed_km_per_s": 3.55, "mean_sound_speed_km_per_s": 3.95, "debye_temperature_K": 503, "minimum_lattice_thermal_conductivity_W_per_m_K": 1.4}, "ground_state": {"method": "r²SCAN", "program": "dft", "energy_above_hull_meV_per_atom": 0, "magnetic_order": "none"}, "run_times": {"this_property": ["r²SCAN relaxation in a fixed cell for the elastic constants, 5 runs (23 atoms, 72 k-points): from 12 s (3 steps) to 1.7 min (8 steps) on 16 vCPUs, summing to 5.0 min."]}}